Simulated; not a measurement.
{"formula": "Y2Pt2Ga", "space_group": "Immm", "property": "Bader charges", "method": {"name": "r²SCAN, with Bader's analysis of the density", "program": "our DFT code", "known_error": "In our tests on over 100 crystals, our DFT code's and VASP's mean charges of an element differed by 0.01 e in the median, and by about 0.3 e at most, in perchlorates, where our DFT code's match a calculation with all the electrons."}, "notes": ["A Bader charge is not an oxidation state: in a salt it's usually smaller, and in an alloy it also counts how the atoms share the space.", "Our own script averages the atoms' charges, and gives any maximum of the density on a bond between two like atoms of a non-metal or metalloid to those atoms.", "Electrons between the atoms, as in an electride, count as an atom's unless the density has a maximum there.", "The values leave out spin–orbit coupling."], "structure": {"cell": {"a": 4.331, "b": 5.632, "c": 8.464}, "sites": [["Y", "4i", 0, 0, 0.3016], ["Pt", "4g", 0, 0.2605, 0], ["Ga", "2b", 0, 0.5, 0.5]], "relaxed_in": "r²SCAN", "starting_structure": "a calculated one from the Alexandria database"}, "values": {"mean_charges_e": {"Y": 1.72, "Pt": -1.64, "Ga": -0.17}, "mean_basin_volumes_Å3": {"Y": 15.5, "Pt": 26.4, "Ga": 19.4}}, "ground_state": {"method": "r²SCAN", "program": "our DFT code", "energy_above_hull_meV_per_atom": 77, "magnetic_order": "none"}, "run_times": {"this_property": ["Our DFT code, r²SCAN single point with Bader charges (5 atoms, 864 k-points): 11 s on 4 vCPUs (AMD EPYC)."]}}